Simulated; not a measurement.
{"formula": "Cs3Ag3Sb2", "space_group": "R-3m", "property": "electric field gradients and quadrupole couplings", "method": {"name": "r²SCAN+rVV10", "program": "dft", "known_error": "In our tests on 74 crystals, 83 quadrupole couplings of various elements lay typically 10% from the measured ones, and within 25% four times in five, though small ones can be far off."}, "notes": ["The gradients are for atoms at rest. Vzz is the tensor's principal value of largest size. A coupling is the size of eQVzz/h, for the isotope's tabulated quadrupole moment Q (Stone, IAEA, INDC(NDS)-0833, 2021). A site's number counts its element's sites in the structure's order.", "Spin–orbit coupling is left out, which can move the gradients at and beside Sb. In our tests it moved some heavy elements' by next to nothing, and Bi's in Bi₂Se₃ by over half.", "The remaining notes are on the crystal's structure and ground state.", "The gap in r²SCAN+rVV10 is typically 20 to 30% too narrow, by our tests."], "structure": {"cell": {"a": 6.603, "c": 23.015}, "sites": [["Cs", "3a", 0, 0, 0], ["Cs", "6c", 0, 0, 0.414], ["Ag", "9d", 0.5, 0, 0.5], ["Sb", "6c", 0, 0, 0.2497]], "relaxed_in": "r²SCAN+rVV10", "starting_structure": "a calculated one, made by putting other elements into a structure from the Materials Project or the Crystallography Open Database and relaxing it with the learned potential PET-OMat"}, "values": {"sites": {"Cs1": {"Vzz_1e21_V_per_m2": -2.81, "asymmetry": 0.0, "isotope": "133Cs", "quadrupole_coupling_size_MHz": 0.233, "highest_NQR_line_MHz": 0.05}, "Cs2": {"Vzz_1e21_V_per_m2": 5.79, "asymmetry": 0.0, "isotope": "133Cs", "quadrupole_coupling_size_MHz": 0.48, "highest_NQR_line_MHz": 0.103}, "Ag": {"Vzz_1e21_V_per_m2": -18.9, "asymmetry": 0.16}, "Sb": {"Vzz_1e21_V_per_m2": 5.02, "asymmetry": 0.0, "Vzz_axis": "along c", "isotope": "121Sb", "quadrupole_coupling_size_MHz": 65.9, "highest_NQR_line_MHz": 19.8}}}, "ground_state": {"method": "r²SCAN+rVV10", "program": "dft", "energy_above_hull_meV_per_atom": 0, "magnetic_order": "none"}, "notes_on_the_results": {"notes": ["By Löwdin's projections, Sb's p orbital along the axis of Vzz holds 1.31 electrons, and the two across it 1.34 each on average. These counts move charge from anions to cations, so they compare only between sites with like neighbours, and to about 0.03 electron. In our tests an imbalance of under 0.2 electron followed the gradient poorly."]}, "run_times": {"this_property": ["r²SCAN+rVV10 single point with electric field gradients (8 atoms, 196 k-points): 22 s on 4 vCPUs (Intel Xeon).", "r²SCAN+rVV10 single point (8 atoms, 196 k-points): 39 s on 4 vCPUs (Intel Xeon).", "Together these used 4.1 vCPU-minutes."]}}